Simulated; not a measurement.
{"formula": "YbYAgS3", "space_group": "C2/m", "property": "electric field gradients and quadrupole couplings", "method": {"name": "r²SCAN", "program": "dft", "known_error": "In our tests on 74 crystals, 83 quadrupole couplings of various elements lay typically 10% from the measured ones, and within 25% four times in five, though small ones can be far off."}, "notes": ["The gradients are for atoms at rest. Vzz is the tensor's principal value of largest size. A coupling is the size of eQVzz/h, for the isotope's tabulated quadrupole moment Q (Stone, IAEA, INDC(NDS)-0833, 2021). A site's number counts its element's sites in the structure's order.", "Spin–orbit coupling is left out, which can move the gradients at and beside Yb. In our tests it moved some heavy elements' by next to nothing, and Bi's in Bi₂Se₃ by over half.", "The remaining notes are on the crystal's structure and ground state.", "r²SCAN binds trivalent Yb too weakly, by about 0.6 eV for each Yb atom beyond its usual error, and divalent YbCl₂ by 0.4, in our tests against measurement."], "caution": "Some of these results are doubtful; see the notes after them.", "values": {"sites": {"Ag": {"Vzz_1e21_V_per_m2": -7.14, "asymmetry": 0.12}, "Yb": {"Vzz_1e21_V_per_m2": null}, "Y": {"Vzz_1e21_V_per_m2": -1.18, "asymmetry": 0.15}, "S1": {"Vzz_1e21_V_per_m2": 6.63, "asymmetry": 0.06, "Vzz_axis": "towards a neighbouring Ag", "isotope": "33S", "quadrupole_coupling_size_MHz": 11.1, "highest_NQR_line_MHz": 5.57}, "S2": {"Vzz_1e21_V_per_m2": -5.98, "asymmetry": 0.19, "Vzz_axis": "at 87° to its shortest bond (to Ag)", "isotope": "33S", "quadrupole_coupling_size_MHz": 10.0, "highest_NQR_line_MHz": 5.05}, "S3": {"Vzz_1e21_V_per_m2": -1.92, "asymmetry": 0.54, "Vzz_axis": "towards a neighbouring Y", "isotope": "33S", "quadrupole_coupling_size_MHz": 3.23, "highest_NQR_line_MHz": 1.69}, "S4": {"Vzz_1e21_V_per_m2": 3.05, "asymmetry": 0.27, "Vzz_axis": "towards a neighbouring Ag", "isotope": "33S", "quadrupole_coupling_size_MHz": 5.12, "highest_NQR_line_MHz": 2.59}}}, "structure": {"cell": {"a": 17.115, "b": 3.837, "c": 8.12, "beta": 103.88}, "sites": [["Ag", "4i", 0.0262, 0, 0.7152], ["Yb", "4i", 0.3672, 0, 0.928], ["Y", "4i", 0.3344, 0, 0.4082], ["S", "2a", 0, 0, 0], ["S", "2d", 0, 0.5, 0.5], ["S", "4i", 0.1705, 0, 0.3485], ["S", "4i", 0.1834, 0, 0.8406]], "relaxed_in": "r²SCAN", "starting_structure": "a calculated one from the Open Quantum Materials Database"}, "ground_state": {"method": "r²SCAN", "program": "dft", "energy_above_hull_meV_per_atom": 75, "magnetic_order": "none"}, "notes_on_the_results": {"notes": ["In 10²¹ V/m², Vzz comes out as +4.41 (asymmetry 0.63) at Yb. That isn't given as a value, since the f shell may be partly filled, and this calculation can't be relied on for which of its orbitals are filled.", "By Löwdin's projections, S1's p orbital along the axis of Vzz holds 1.56 electrons, and the two across it 1.65 each on average; S2's p orbital along the axis of Vzz holds 1.68 electrons, and the two across it 1.63 each on average; S4's p orbital along the axis of Vzz holds 1.58 electrons, and the two across it 1.60 each on average. These counts move charge from anions to cations, so they compare only between sites with like neighbours, and to about 0.03 electron. In our tests an imbalance of under 0.2 electron followed the gradient poorly.", "At Ag and Y, a coarser mesh of k-points may change the gradient by up to a quarter, or by 0.04 × 10²¹ V/m² where it is small.", "The remaining notes are on the crystal's structure and ground state.", "r²SCAN puts ytterbium's filled 4f states too high, which often closes a gap. In that functional the crystal's electrons nearly fill whole bands, so the real one may well be a semiconductor.", "Spin–orbit coupling takes the ground state's density of states at the Fermi level from 0.41 to 0.00 per eV per atom."]}, "run_times": {"this_property": ["r²SCAN single point with electric field gradients, 2 runs (12 atoms): 27 s (405 k-points) and 57 s (864 k-points) on 16 vCPUs (Intel Xeon).", "r²SCAN single point (12 atoms, 405 k-points): 56 s on 16 vCPUs (Intel Xeon).", "Together these used 37 vCPU-minutes."]}}